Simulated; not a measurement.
{"formula": "CaIrZnGa", "space_group": "Amm2", "property": "electric field gradients and quadrupole couplings", "method": {"name": "r²SCAN", "program": "dft", "known_error": "These runs use's own PAW data, which differ from the ground state's."}, "notes": ["The gradients are for atoms at rest. Vzz is the tensor's principal value of largest size. A coupling is the size of eQVzz/h, for the isotope's tabulated quadrupole moment Q (Stone, IAEA, INDC(NDS)-0833, 2021). A site's number counts its element's sites in the structure's order.", "Spin–orbit coupling is left out, which can move the gradients at and beside Ir. In our tests it moved some heavy elements' by next to nothing, and Bi's in Bi₂Se₃ by over half."], "caution": "Some of these results are doubtful; see the notes after them.", "structure": {"cell": {"a": 7.099, "b": 4.114, "c": 10.459}, "sites": [["Ca", "2a", 0, 0, 0], ["Ca", "2b", 0.5, 0, 0.1274], ["Ir", "2a", 0, 0, 0.2755], ["Ir", "2b", 0.5, 0, 0.8449], ["Zn", "4c", 0.3087, 0, 0.4118], ["Ga", "4c", 0.1959, 0, 0.7228]], "relaxed_in": "r²SCAN", "starting_structure": "a calculated one from the Open Quantum Materials Database"}, "values": {"sites": {"Ca1": {"Vzz_1e21_V_per_m2": -3.55, "asymmetry": 0.6, "isotope": "43Ca", "quadrupole_coupling_size_MHz": 3.51, "highest_NQR_line_MHz": 0.723}, "Ca2": {"Vzz_1e21_V_per_m2": 3.47, "asymmetry": 0.94, "isotope": "43Ca", "quadrupole_coupling_size_MHz": 3.43, "highest_NQR_line_MHz": 0.665}, "Ir1": {"Vzz_1e21_V_per_m2": -6.77, "asymmetry": 0.95, "Vzz_axis": "along b", "isotope": "191Ir", "quadrupole_coupling_size_MHz": 133, "highest_NQR_line_MHz": 76.0}, "Ir2": {"Vzz_1e21_V_per_m2": 8.67, "asymmetry": 0.78, "Vzz_axis": "along b", "isotope": "191Ir", "quadrupole_coupling_size_MHz": 171, "highest_NQR_line_MHz": 93.8}, "Zn": {"Vzz_1e21_V_per_m2": 4.46, "asymmetry": 0.27, "isotope": "67Zn", "quadrupole_coupling_size_MHz": 13.2, "highest_NQR_line_MHz": 3.89}, "Ga": {"Vzz_1e21_V_per_m2": 6.77, "asymmetry": 0.57, "isotope": "69Ga", "quadrupole_coupling_size_MHz": 28.0, "highest_NQR_line_MHz": 14.7}}}, "ground_state": {"method": "r²SCAN", "program": "dft", "energy_above_hull_meV_per_atom": 47, "magnetic_order": "none"}, "notes_on_the_results": {"notes": ["By Löwdin's projections in the DFT code, Ir1's d orbitals hold 8.33 electrons, and dxy + dx²−y² − (dxz + dyz)/2 − dz² is +0.11, with z along the axis of Vzz; Ir2's d orbitals hold 8.44 electrons, and dxy + dx²−y² − (dxz + dyz)/2 − dz² is −0.08, with z along the axis of Vzz. These counts move charge from anions to cations, so they compare only between sites with like neighbours, and to about 0.03 electron. A positive imbalance makes Vzz more positive, but uneven p orbitals, which aren't counted, often outweigh it.", "The gradient at Ir1 and Ir2 is less sure than the known error says.", "At Ca1, Ca2, Zn and Ga, a coarser mesh of k-points may change the gradient by up to a quarter, or by 0.04 × 10²¹ V/m² where it is small.", "Where the asymmetry is near 1, Vzz's sign and axis say little."]}, "run_times": {"this_property": ["r²SCAN single point with electric field gradients (8 atoms, 2,700 k-points): 2.9 min on 4 vCPUs (Intel Xeon).", "r²SCAN single point with electric field gradients on a coarser k-mesh as a check (8 atoms, 1,344 k-points): 47 s on 4 vCPUs (Intel Xeon).", "r²SCAN single point (8 atoms, 576 k-points): 67 s on 4 vCPUs (Intel Xeon).", "Together these used 19 vCPU-minutes."]}}